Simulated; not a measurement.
{"property": "capture of carriers at a defect's level", "host": "monoclinic HfO₂", "formula": "HfO2", "space_group": "P2_1/c", "defect": "Ba on a site of Hf next to Sn on a site of Hf", "symbol": "Ba_Hf–Sn_Hf", "level": "(-1/-2)", "series": ["Capture at the levels of Ba_Hf–Sn_Hf in monoclinic HfO₂", "Capture at the (-1/-2) level of Ba_Hf in monoclinic HfO₂, alone and with a neighbouring defect", "Capture at the (-1/-2) level of Sn_Hf in monoclinic HfO₂, alone and with a neighbouring defect"], "method": "Every value is calculated by DFT, and not measured, in our plane-wave PAW DFT code. Each is under its method's name: the screened hybrid HSE06; DD-r²SCAN, which is r²SCAN with a share of 1/ε∞ = 0.22 of unscreened exact exchange; the middle-range hybrid HISS; or plain r²SCAN, whose gap is too narrow. The cell has 144 sites, on r²SCAN's lattice, with one mean-value k-point and smooth cutoffs centred on 510 eV (HSE06 and HISS) and 540 eV (DD-r²SCAN and r²SCAN). Each charge's start came from a search of many sites, shapes and spins in r²SCAN and HSE06, on an earlier build. HSE06 relaxed those starts. To find two states that a downhill path joins, one charge's structure is then given the other charge and relaxed. Each method relaxed both states at those spins, and followed each along the line through the minima, with closed shells kept unpolarised. Lower electronic states were searched for at both minima's structures, and not at the other points. The points take a looser SCF tolerance than the default, which moved a test's energy by under 0.2 meV. Where the carrier leaves its orbital on the defect, the difference of the two curves is extended as a straight line. Levels have Kumagai and Oba's correction (Phys. Rev. B 89, 195205), and count from that method's own band edges. The ions beyond the cell are added, as a second vibration that a point charge displaces, to the relaxation energies, Huang–Rhys factors, light, barriers and cross-sections. Cross-sections follow Alkauskas, Yan and Van de Walle (Phys. Rev. B 90, 075202), on each method's anharmonic curves. All take HSE06's electron–phonon coupling with the bands within 26 meV of the edge, uncorrected for the cell's charge, and a point charge's Sommerfeld factor at HSE06's harmonic mean mass. That analysis is by our own code. There is no spin–orbit coupling, dispersion term, vibrational entropy or narrowing of the gap by vibrations.", "lab_check": {"result": "This kind missed most of the marks that were set before it was compared with measurements. Only its levels passed. The figures are HSE06's, mostly for Si, Ge and GaN, and no gate oxide or silicon nitride was checked.", "levels": "Passed in HSE06 and DD-r²SCAN, and missed in the other two. 55 of 57 were found, and missed by 0.13 eV on average (10% of the gap), and by up to 0.67. DD-r²SCAN's missed by 0.13, HISS's by 0.18 and r²SCAN's by 0.28. Differences within a host missed by 0.14 eV, which is 90% of their mean size, though those over 0.2 eV had the right sign in 93% of pairs. The only three in oxides (Ga₂O₃ and ZnO) were all about 0.4 eV too shallow (34 to 71% of their depth). HSE06's gaps of GaN and AlN are 8% too narrow, and the other hybrids' 5 to 16% too wide. Oxides' gaps may be further off.", "relaxation_energies": "Missed. 20 were too large by 0.17 eV on average (53% of the measured mean), as an offset and not a factor, and the other hybrids' were larger still. In GaN about 0.07 eV of that comes from how the measured ones are defined. Changes within a host were good to 28%, and those over 0.1 eV had the right sign in 96% of pairs. Ten phonon energies were 37% too low, largely as they leave out the ions beyond the cell.", "light": "Missed. All 16 energies were too low, by 0.45 eV on average (17%; DD-r²SCAN's missed by 12% and HISS's by 11%) and by up to 1.3 in ZnO, though changes over 0.2 eV within a host all had the right sign. Ten widths in GaN were within 11% on average, but their order was unreliable.", "cross_sections": "Missed badly. 30 of 44 got a value. The 16 that release under three times their relaxation energy were off by a median factor of 10, and by up to 10⁵. The other 14 were off by a median factor of about 6,000, and by up to 10¹⁰ or more, nearly all too low, as were all 7 at attractive centres.", "barriers": "Missed. The cross-sections' own had a value for only 11, which missed by 0.02 eV on average, or as much as their size. Of the 16 classical barriers on the curves, 8 were under 0.1 eV, and the rest were 0.12 to 2.3 eV. So a high barrier or a small cross-section here doesn't show that the real capture is slow."}, "known_error": "A random sample, of 69 levels of 25 defects, was repeated in HSE06 in a cell about twice as large, at one k-point. In gaps over 2 eV the levels moved by 0.3% of the gap on average, the relaxation energies by 1.5% of their mean and the barriers by 5% of theirs. In narrower gaps those were 1.3%, 7% and 27%, the last mostly in a few cases. Cross-sections typically moved under twofold, but at worst by over 10⁵ (in Ge). By the later, fuller set of those repeats, about one in nine distances between the minima, and one in seven Huang–Rhys factors, moved by 10% or more. Searching 26 crossings in all coordinates changed their barriers by about 20% of their mean, and lowered 5 by over 0.1 eV. In a small cell, VASP's HSE06 repeated 172 sums of the two relaxation energies to 0.3% of their mean in the wider gaps, and to 0.5% in the narrower. In one more it ended in another electronic state, and was 55% higher. A barrier that rests on an extended curve is rough. Searching 61 defects again, with three times the random moves, found a lower state at 7 of their 183 stable charges (4%).", "definitions": "Q is the mass-weighted distance along the straight line from the higher charge's minimum (x = 0) to the lower's (x = 1). A charge's relaxation energy is its energy at the other's structure above its own minimum. Its phonon energy is from the cell's curvature along Q about that minimum, and its Huang–Rhys factor counts the phonons in its relaxation. A barrier on the curves is the least classical energy at which the two states meet, with the carrier at its band's edge. Tunnelling or a crossing off the line can make a real activation energy far lower, and a repulsive centre's field adds to it. Marcus's is (released − λ)²/4λ, for the mean relaxation energy λ, where the two are within twofold. A capture is inverted if it releases more than the final charge's relaxation energy. Light's energies are vertical ones, between the level and that band's edge. They're given where they lie in the gap and both charges keep the carrier on the defect, and don't show that it glows. A width is at half height, for a Gaussian. It takes one vibration along the line for all those in the cell, and so is narrower than they would give wherever soft and stiff ones both take part. A cross-section is for direct capture by many phonons alone, into one final structure, and is the coefficient over √(3kT/m), with the density-of-states mass. It leaves out capture through excited or hydrogen-like states, other vibrations, Auger capture and light, so a real one can be far larger. The carrier is taken to be in its band, though many oxides trap holes by themselves. A host's atom between the sites, with an empty site beside it, has sometimes just swung aside by about 1 Å, with its bonds whole. A small v is a vacancy.", "notes_with_values_in_HSE06_unless_they_name_another_method": ["In this host HSE06 traps a hole with no defect, about 0.11 eV from its band's edge. So a defect binds one only by as much as its level is deeper than that."], "band_gap_eV": {"HSE06": 5.72, "DD-r²SCAN": 6.58, "HISS": 6.58, "r²SCAN": 4.59}, "level_above_valence_band_eV": {"HSE06": 1.74, "DD-r²SCAN": 2.21, "HISS": 2.19, "r²SCAN": 1.1}, "distance_between_the_minima_u½Å": {"HSE06": 3.74, "DD-r²SCAN": 3.78, "HISS": 3.79, "r²SCAN": 3.58}, "longest_move_of_an_atom_Å": {"HSE06": 0.28, "DD-r²SCAN": 0.29, "HISS": 0.3, "r²SCAN": 0.24}, "part_of_each_relaxation_energy_from_ions_beyond_the_cell_eV": 0.28, "states": [{"charge": -1, "net_spin_μB": 1, "structure_in_HSE06": "One Ba lies 0.43 Å from a 7-fold site of Hf, with 8 O at 2.36 to 3.22 Å. One Sn lies 0.30 Å from a 7-fold site of Hf, with 6 O at 1.98 to 2.15 Å. Those two atoms are 3.68 Å apart. Of the host's other atoms, these have drawn together: Hf–O from 3.57 to 2.85 Å.", "relaxation_is_a_rough_one_from_an_extended_curve_in": "r²SCAN", "relaxation_energy_eV": {"HSE06": 1.23, "DD-r²SCAN": 1.33, "HISS": 1.42, "r²SCAN": 0.97}, "phonon_energy_meV": {"HSE06": 27, "DD-r²SCAN": 27, "HISS": 28, "r²SCAN": 24}, "Huang_Rhys_factor": {"HSE06": 39.0, "DD-r²SCAN": 42.0, "HISS": 44.0, "r²SCAN": 32.0}}, {"charge": -2, "net_spin_μB": 0, "structure_in_HSE06": "One Ba lies on a 7-fold site of Hf, with 7 O at 2.37 to 2.63 Å. One Sn lies on a 7-fold site of Hf, with 6 O at 1.93 to 2.15 Å. Those two atoms are 3.76 Å apart.", "relaxation_energy_eV": {"HSE06": 1.6, "DD-r²SCAN": 1.67, "HISS": 1.77, "r²SCAN": 1.41}, "phonon_energy_meV": {"HSE06": 27, "DD-r²SCAN": 27, "HISS": 28, "r²SCAN": 26}, "Huang_Rhys_factor": {"HSE06": 52.0, "DD-r²SCAN": 54.0, "HISS": 57.0, "r²SCAN": 46.0}}], "electron_capture": {"reaction": "Ba_Hf–Sn_Hf(-1) + e⁻ → Ba_Hf–Sn_Hf(-2)", "centre": "repulsive", "energy_released_eV": {"HSE06": 3.98, "DD-r²SCAN": 4.37, "HISS": 4.38, "r²SCAN": 3.48}, "Marcus's_barrier_eV": {"HSE06": 1.16, "DD-r²SCAN": 1.38, "HISS": 1.22, "r²SCAN": 1.1}, "emitted_light_eV": {"HSE06": 2.38, "DD-r²SCAN": 2.7, "HISS": 2.62, "r²SCAN": 2.07}, "its_width_at_0_K_eV": {"HSE06": 0.61, "DD-r²SCAN": 0.62, "HISS": 0.64, "r²SCAN": 0.58}, "absorbed_light_that_frees_the_carrier_eV": {"HSE06": 5.21, "DD-r²SCAN": 5.7, "HISS": 5.8}, "direct_multiphonon_cross_section_at_300_K_cm²": {"HSE06": "under 1e-24", "DD-r²SCAN": "under 1e-24", "HISS": "under 1e-24", "r²SCAN": 1.7e-24}, "in_HSE06": {"coupling_eV_per_u½Å": 0.0064, "coupling_taken_at": "Ba_Hf–Sn_Hf(-2)", "Sommerfeld_factor_at_300_K": 0.009}}, "hole_capture": {"reaction": "Ba_Hf–Sn_Hf(-2) + h⁺ → Ba_Hf–Sn_Hf(-1)", "centre": "attractive", "energy_released_eV": {"HSE06": 1.74, "DD-r²SCAN": 2.21, "HISS": 2.19, "r²SCAN": 1.1}, "barrier_rests_on_an_extended_curve_in": "HSE06, DD-r²SCAN, HISS and r²SCAN", "barrier_on_the_curves_eV": {"HSE06": 0.08, "r²SCAN": 0.01}, "Marcus's_barrier_eV": {"HSE06": 0.02, "DD-r²SCAN": 0.08, "HISS": 0.06, "r²SCAN": 0.0}, "emitted_light_eV": {"HSE06": 0.51, "DD-r²SCAN": 0.88, "HISS": 0.77}, "its_width_at_0_K_eV": {"DD-r²SCAN": 0.48, "HISS": 0.5}, "absorbed_light_that_frees_the_carrier_eV": {"HSE06": 3.34, "DD-r²SCAN": 3.88, "HISS": 3.96, "r²SCAN": 2.51}, "doubts_on_the_cross_section": "An attractive centre often captures much faster through its hydrogen-like states. A value over 1.4e-14 cm² passes what s-wave scattering allows at 300 K, so it only shows that the capture is very fast.", "direct_multiphonon_cross_section_at_300_K_cm²": {"HSE06": 9.3e-15, "DD-r²SCAN": 4.3e-16, "HISS": 1.7e-15, "r²SCAN": 5.4e-14}, "its_range_among_the_hybrids_in_decades": 1.3, "in_HSE06": {"coupling_eV_per_u½Å": 0.0061, "coupling_taken_at": "Ba_Hf–Sn_Hf(-1)", "Sommerfeld_factor_at_300_K": 30.0, "coefficient_at_300_K_cm³_per_s": 6.1e-08, "cross_section_cm²": {"150 K": 1.1e-14, "450 K": 9.1e-15}, "its_activation_energy_near_300_K_eV": 0.0}}, "agreement_between_methods": {"the_level_lies": {"in the gap's lower half": "HSE06, DD-r²SCAN, HISS and r²SCAN"}, "the_lower_barrier_on_the_curves_is": {"the hole's": "HSE06, DD-r²SCAN, HISS and r²SCAN"}, "the_electron's_capture_is": {"inverted": "HSE06, DD-r²SCAN, HISS and r²SCAN"}, "the_hole's_capture_is": {"inverted": "HSE06, DD-r²SCAN, HISS and r²SCAN"}, "range_of_λ_among_the_hybrids_as_percent_of_its_mean": 12}, "atoms_in_HSE06": {"orbital_that_takes_the_carrier": "By Löwdin's projections at x = 0.5 and one k-point, which can make like atoms differ, it has 44% on O13 (mostly p) and 38% on O1 (mostly p), and 4% on the half of the atoms that is furthest from the defect.", "bonds_and_near_distances_that_change_most_Å_from_-1_to_-2": ["O1–O13 2.05 → 2.39", "Hf2–O1 2.850 → 3.066", "O5–Ba1 3.216 → 3.413", "O2–Ba1 3.477 → 3.640", "Hf3–O13 2.110 → 2.002", "O1–Ba1 2.465 → 2.368", "Hf1–O14 2.068 → 2.150"], "columns": "atom | place at x = 0, in Å from the defect's middle | move to x = 1, in Å | moments at x = 0 and 1, in μB | Bader charges likewise", "nearest_atoms": ["Ba1 | 1.30 1.27 -0.26 | 0.14 0.07 -0.01 | 0.03 0.00 | 1.57 1.55", "Sn1 | -1.30 -1.27 0.26 | 0.03 0.06 -0.06 | 0.01 0.00 | 2.61 2.61", "O1 | -0.91 0.34 -0.82 | 0.27 -0.01 0.05 | 0.41 0.00 | -1.10 -1.35", "O2 | 0.54 -2.07 0.33 | -0.01 -0.05 0.04 | 0.00 0.00 | -1.36 -1.36", "O3 | -2.37 -2.66 1.29 | 0.01 0.02 -0.02 | 0.00 0.00 | -1.39 -1.39", "O4 | -1.99 -2.42 -1.31 | 0.01 -0.01 -0.01 | 0.00 0.00 | -1.39 -1.39", "O5 | -0.45 -0.34 1.90 | -0.03 -0.04 0.05 | 0.00 0.00 | -1.37 -1.37", "O6 | -2.85 -0.01 1.04 | 0.01 0.01 -0.02 | 0.00 0.00 | -1.40 -1.41", "O7 | 0.45 3.38 0.36 | 0.00 0.01 0.01 | 0.00 0.00 | -1.34 -1.33", "O8 | 2.48 -0.14 1.26 | 0.01 -0.01 0.02 | 0.00 0.00 | -1.39 -1.39", "O9 | 0.77 2.19 -2.55 | -0.01 0.01 0.01 | 0.00 0.00 | -1.34 -1.35", "O10 | 2.87 -0.18 -1.63 | 0.03 -0.02 -0.02 | 0.00 0.00 | -1.39 -1.39", "O11 | 2.82 2.66 1.40 | 0.04 0.04 0.03 | 0.00 0.00 | -1.40 -1.40", "O12 | 3.26 2.71 -1.46 | 0.05 0.03 -0.02 | 0.00 0.00 | -1.40 -1.40", "O13 | -2.69 0.18 -1.83 | -0.08 -0.02 -0.02 | 0.50 0.00 | -1.05 -1.37", "Hf1 | -0.90 1.14 -2.75 | -0.03 -0.07 0.12 | 0.00 0.00 | 2.73 2.74", "Hf2 | -3.46 1.55 -0.38 | 0.00 -0.05 -0.05 | 0.00 0.00 | 2.78 2.77", "Hf3 | -3.10 -1.51 -3.02 | -0.02 0.07 0.02 | 0.01 0.00 | 2.76 2.75", "O14 | -1.56 2.61 -4.04 | -0.01 -0.02 0.03 | 0.00 0.00 | -1.40 -1.41"]}, "curves_in_HSE06": {"columns": "x | Q in u½Å | the cell's energy in eV above its own minimum, of Ba_Hf–Sn_Hf(-1) | of Ba_Hf–Sn_Hf(-2). Brackets mark a point that the curve leaves out, as one charge's electrons are changing their state there or before it, and a dash one that wasn't obtained.", "points": ["-1.31 | -4.91 | 2.624 | (7.499)", "-1.00 | -3.74 | 1.426 | 5.798", "-0.68 | -2.55 | 0.624 | 4.018", "-0.36 | -1.34 | 0.161 | 2.528", "0.00 | 0.00 | 0.000 | 1.318", "0.25 | 0.93 | 0.070 | 0.723", "0.50 | 1.87 | 0.267 | 0.314", "0.75 | 2.80 | 0.570 | 0.077", "1.00 | 3.74 | 0.949 | 0.000", "1.34 | 4.99 | (1.353) | 0.133", "1.71 | 6.41 | – | 0.593", "2.11 | 7.87 | – | 1.396", "2.52 | 9.40 | – | 2.599"]}, "host_crystal": {"primitive_cell_Å": ["5.1136 0.0000 -0.0068", "0.0000 5.1816 0.0000", "-0.8647 0.0000 5.2237"], "supercell_matrix": [[-1, 2, -1], [1, 2, 1], [2, -1, -1]], "nearest_image_Å": 12.4, "means_over_directions_in_r²SCAN": {"optical_permittivity": 4.55, "static_permittivity": 17.6, "mean_longitudinal_optical_phonon_meV": 83}, "masses_of_one_band_and_valley_in_HSE06": {"electron": {"density_of_states": 1.6, "harmonic_mean": 1.3}, "hole": {"density_of_states": 3.1, "harmonic_mean": 2.7}}}, "run_times": ["HSE06 relaxation and search for lower electronic states in our DFT code, 3 runs (144 atoms): 32 to 34 s each on one H100.", "HSE06 in our DFT code: both charges' relaxations, the points of both curves, and the searches for lower electronic states (144 atoms): 240 s on one H100.", "HSE06 relaxation of the perfect supercell, and band edges in the primitive cell, in our DFT code (144 atoms): 19 s on one H200.", "HSE06 electron–phonon couplings with the band edges in our DFT code (144 atoms): 162 s on one H100.", "DD-r²SCAN in our DFT code: both charges' relaxations, the points of both curves, and the searches for lower electronic states (144 atoms): 270 s on one H100.", "DD-r²SCAN relaxation of the perfect supercell, and band edges in the primitive cell, in our DFT code (144 atoms): 17 s on one H200.", "HISS in our DFT code: both charges' relaxations, the points of both curves, and the searches for lower electronic states (144 atoms): 302 s on one H100.", "HISS relaxation of the perfect supercell, and band edges in the primitive cell, in our DFT code (144 atoms): 49 s on one H200.", "r²SCAN in our DFT code: both charges' relaxations, the points of both curves, and the searches for lower electronic states (144 atoms): 1,163 s on 32 vCPUs (Intel Xeon 6975P-C).", "r²SCAN relaxation of the perfect supercell, and band edges in the primitive cell, in our DFT code (144 atoms): 20 s on 32 vCPUs (AMD EPYC)."]}